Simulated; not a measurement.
{"material": "4 layers of WS₂, stacked as AbA BcB CaC AbA, with added electrons or holes", "series": ["4 layers of WS₂, stacked as AbA BcB CaC AbA: the density of added electrons changes"], "method": "Plane-wave PAW DFT in VASP, for free-standing layers, in r²SCAN+rVV10, rev-vdW-DF2, rev-vdW-DF2 with spin–orbit coupling and LDA at 380 eV and 27×27 k-points. Each method's structures were relaxed with no field or carriers, and their atoms are held, so only the electrons respond. Electrons are added, or for a negative density taken away, with Fermi–Dirac fillings at 300 K and a truncated Coulomb interaction. So their field is the same on both sides, as between two distant, equal gates. A point is null where that field would pull the electrons out into the vacuum. Energies are the electrons' free energies. There is no magnetism, and spin–orbit coupling only where it's named, though it can decide which valleys the carriers fill. VASP's BRMIX warning comes at the first mixing, since the runs start from neutral atoms. With added electrons, the band edge is also sought between the k-points, every 0.02 Å⁻¹ along the lines of symmetry. Each layer's type of structure is assumed, and it may never have been made in that form. The FFT grids are set by hand, so that compared runs share them, and VASP warns wherever one is under its accurate size.", "definitions": "A stacking's letters are its planes' sites from the bottom, with capitals for the anions and a space between layers. The potential's step is the electrostatic potential in the vacuum above less that below, and so is positive where the dipole points up. With carriers, each side's sloping potential is carried on to the plane midway between the outermost atoms. Each list runs over the stated points.", "known_errors": ["Against measurements, r²SCAN+rVV10's mean absolute error, as a share of their mean, is 38% for the steps of MoS₂'s and WSe₂'s bilayers with up to 5×10¹² carriers/cm² (Deb et al., arXiv:2206.12215; 9 values, mostly too high; 82% in changes between like cases, with 8 of 13 the right way; mark missed). The marks are our own, and were set beforehand. In rev-vdW-DF2 with spin–orbit coupling the error is 52%, with 13 of those changes the right way. Those devices had one gate, where this calculation has two, and their authors warn that the probe underestimates the step under a gate.", "With the atoms held, the lattice's own response is missing."], "added_electrons_1e13_per_cm2": [-3, -1, -0.3, 0, 0.3, 1, 3], "stack": {"potential's_step_mV": {"r²SCAN+rVV10": [-48.9, -108.9, -144.3, -162.2, -121.3, -61.5, -18.4], "rev-vdW-DF2": [-63.9, -128.9, -165.3, -183.3, -156.3, -105.6, -28.2], "rev-vdW-DF2 with spin–orbit coupling": [-62.7, -127.9, -164.1, -182.1, -153.2, -99.3, -21.8], "LDA": [-105.3, -182.3, -220.2, -238.3, -212.2, -159.7, -63.5]}, "carriers'_share_on_each_layer_from_the_bottom": {"r²SCAN+rVV10": [[0.13, 0.28, 0.35, 0.23], [0.07, 0.3, 0.43, 0.19], [0.06, 0.29, 0.46, 0.19], null, [0.44, 0.32, 0.18, 0.05], [0.4, 0.29, 0.21, 0.1], [0.39, 0.2, 0.17, 0.25]], "rev-vdW-DF2": [[0.12, 0.28, 0.37, 0.23], [0.06, 0.29, 0.45, 0.2], [0.05, 0.28, 0.48, 0.2], null, [0.33, 0.4, 0.22, 0.06], [0.32, 0.37, 0.23, 0.08], [0.32, 0.29, 0.23, 0.16]], "rev-vdW-DF2 with spin–orbit coupling": [[0.12, 0.28, 0.37, 0.23], [0.06, 0.29, 0.45, 0.2], [0.05, 0.28, 0.48, 0.2], null, [0.35, 0.39, 0.21, 0.05], [0.34, 0.36, 0.22, 0.08], [0.34, 0.28, 0.22, 0.16]], "LDA": [[0.09, 0.28, 0.41, 0.23], [0.05, 0.27, 0.47, 0.21], [0.04, 0.26, 0.49, 0.21], null, [0.35, 0.4, 0.2, 0.05], [0.34, 0.38, 0.22, 0.07], [0.33, 0.32, 0.23, 0.12]]}, "Fermi_level_over_the_carriers'_band_edge_meV": {"r²SCAN+rVV10": [-96.0, -24.0, 19.0, null, -59.0, -27.0, 17.0], "rev-vdW-DF2": [-93.0, -23.0, 20.0, null, -68.0, -35.0, 0.0], "rev-vdW-DF2 with spin–orbit coupling": [-93.0, -23.0, 20.0, null, -46.0, -10.0, 33.0], "LDA": [-105.0, -27.0, 18.0, null, -65.0, -32.0, 4.0]}}, "r²SCAN+rVV10_structure_of_the_stack": {"cell_A": [[2.7482, -1.5867, 0.0], [2.7482, 1.5867, 0.0], [0.0, 0.0, 37.0]], "fractional_positions": {"S": "0.0000 0.0000 0.2040; 0.0000 0.0000 0.2886; 0.3333 0.3333 0.3732; 0.3333 0.3333 0.4578; 0.6667 0.6667 0.5422; 0.6667 0.6667 0.6268; 0.0000 0.0000 0.7114; 0.0000 0.0000 0.7960", "W": "0.3333 0.3333 0.2463; 0.6667 0.6667 0.4155; 0.0000 0.0000 0.5845; 0.3333 0.3333 0.7537"}}, "run_times": ["r²SCAN+rVV10 relaxation in VASP, 2 runs (3 atoms): 62 to 94 s each on 8 vCPUs (AMD EPYC).", "r²SCAN+rVV10 relaxation in VASP (12 atoms): 506 s on 16 vCPUs (AMD EPYC).", "r²SCAN+rVV10 single point with carriers in VASP, 4 runs (12 atoms): 320 to 1,040 s each on 32 vCPUs (AMD EPYC, Intel Xeon).", "r²SCAN+rVV10 single point and bands with carriers in VASP, 3 runs (12 atoms): 559 to 959 s each on 32 vCPUs (AMD EPYC).", "rev-vdW-DF2 relaxation in VASP, 2 runs (3 to 12 atoms): 80 to 174 s each on 8 vCPUs (AMD EPYC).", "rev-vdW-DF2 single point with carriers in VASP, 4 runs (12 atoms): 157 to 213 s each on 32 vCPUs (AMD EPYC).", "rev-vdW-DF2 single point and bands with carriers in VASP, 3 runs (12 atoms): 258 to 482 s each on 32 vCPUs (AMD EPYC, Intel Xeon).", "rev-vdW-DF2 single point with carriers and spin–orbit coupling in VASP, 4 runs (12 atoms): 2,223 to 3,186 s each on 32 vCPUs (AMD EPYC, Intel Xeon).", "rev-vdW-DF2 single point and bands with carriers and spin–orbit coupling in VASP, 3 runs (12 atoms): 2,033 to 2,262 s each on 32 vCPUs (AMD EPYC).", "LDA relaxation in VASP, 2 runs (3 to 12 atoms): 35 to 362 s each on 8 vCPUs (AMD EPYC).", "LDA single point with carriers in VASP, 4 runs (12 atoms): 100 to 145 s each on 32 vCPUs (AMD EPYC, Intel Xeon).", "LDA single point and bands with carriers in VASP, 3 runs (12 atoms): 231 to 307 s each on 32 vCPUs (AMD EPYC, Intel Xeon)."]}